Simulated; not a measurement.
{"formula": "MnSnSb", "space_group": "Fmmm", "property": "plasma frequency and Fermi velocity", "method": {"name": "r²SCAN", "program": "The DFT code and BoltzTraP2 26.3.1", "known_error": "In our tests on 28 metals, its plasma frequencies missed the measured ones by 13% in the median and were mostly too high, most of all in the magnets Fe and FeSn, at 1.7 and 2.6 times the measured."}, "notes": ["BoltzTraP2 interpolated the bands from 729 irreducible k-points. The sums over the Fermi surface are at 300 K, without spin–orbit coupling. The plasma frequency is Drude's, unscreened. All electrons are taken to have one mean free path λ, which isn't calculated. Correlations that make electrons heavier are left out.", "These are the figures of the magnetic order that is given, and can change much with that order.", "The remaining notes are on the crystal's structure and ground state.", "r²SCAN puts grey tin, the reference for Sn, about 0.1 eV per atom too far below white tin, the metal (against the real difference in Mehl et al., arXiv:2010.07168). So a metal's formation energy can be about 0.1 eV too high for each Sn atom, as our fit to measured intermetallics also finds, with a wide scatter. That changes its energy above the hull only where elemental Sn is a competing phase.", "r²SCAN can give a metal moments that are too large, or that the real one lacks, and can choose the wrong order.", "r²SCAN's large moments on Mn made several metals' volumes over 5% too large in our tests."], "caution": "The crystal's structure or ground state is in some doubt; see the notes after the results.", "values": {"plasma_frequency_eV": 4.1, "rms_fermi_velocity_1e5_m_per_s": 5.23, "resistivity_times_mean_free_path_1e-16_ohm_m2": 16.8, "lowest_plasma_frequency_eV": 3.64, "highest_plasma_frequency_eV": 4.48, "resistivity_times_mean_free_path_along_best_axis_1e-16_ohm_m2": 15.6, "resistivity_times_mean_free_path_along_worst_axis_1e-16_ohm_m2": 17.6}, "structure": {"cell": {"a": 5.825, "b": 9.179, "c": 9.712}, "sites": [["Mn", "8f", 0.25, 0.25, 0.25], ["Sn", "8h", 0, 0.1649, 0], ["Sb", "8i", 0, 0, 0.3403]], "relaxed_in": "r²SCAN", "starting_structure": "a calculated one, made by putting other elements into a structure from the Materials Project or the Crystallography Open Database and relaxing it with the learned potential PET-OMat"}, "ground_state": {"method": "r²SCAN", "program": "dft", "energy_above_hull_meV_per_atom": 175, "magnetic_order": "antiferromagnetic"}, "notes_on_the_results": {"notes": ["The plasma frequency is 4.48 eV along b, 4.14 along a and 3.64 along c, with a root mean square of 4.10. On their own k-mesh, these sums have 0.51 states per eV and atom at the Fermi level.", "The resistivity times λ is 15.6 × 10⁻¹⁶ Ω m² along b, 17.1 along a and 17.6 along c, with a harmonic mean of 16.8.", "The remaining notes are on the crystal's structure and ground state.", "Against the structure on which the magnetic orders were first compared, the lowest one's relaxation strains the crystal by up to 3.6%."]}, "run_times": {"this_property": ["r²SCAN single point with band energies, 5 runs (6 atoms, 9×9×9 k-mesh, spin-polarised): from 21 s (bands at 106 k-points) to 35 s (bands at 729 k-points) on 16 vCPUs (AMD EPYC), summing to 2.5 min.", "BoltzTraP2, band interpolation and Boltzmann transport, 3 runs (6 atoms, 8 bands): from 9 s (106 irreducible k-points) to 10 s (729 irreducible k-points) on 4 vCPUs (AMD EPYC), summing to 28 s.", "Together these used 42 vCPU-minutes."]}}